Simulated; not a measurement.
{"formula": "C8H8Cl4N4Zn", "space_group": "Cmcm", "property": "spin–orbit splittings at the band edges", "method": {"name": "r²SCAN with spin–orbit coupling", "program": "dft", "known_error": "In our tests on 11 semiconductors with no atom heavier than tellurium, r²SCAN's split-off energies were typically 5% under the measured ones (in Carrier and Wei, arXiv:cond-mat/0403409), while its gaps are usually too narrow, and its spin splittings have had only one test against measurement (Sakano et al., arXiv:1205.3005)."}, "notes": ["The bands, and so the gap, were made self-consistent with spin–orbit coupling, with no atom moved.", "The crystal has an inversion, which with time reversal keeps every level twofold, so no band's spins are split.", "Coordinates of k are in the reciprocal axes of the conventional cell.", "The remaining notes are on the crystal's structure and ground state.", "In a crystal of molecules, the gap in r²SCAN+rVV10 was typically 35 to 45% narrower than by G₀W₀ in our tests."], "values": {"r²SCAN_gap_without_the_coupling_eV": 3.27, "r²SCAN_gap_with_the_coupling_eV": 3.27, "valence_top_at": "Γ", "conduction_bottom_at": "zone-boundary point k = (0.5, 0.5, 0)", "valence_spin_splitting_meV": 0, "valence_spin_splitting_coefficient_α_eV_Å": 0, "conduction_spin_splitting_meV": 0, "conduction_spin_splitting_coefficient_α_eV_Å": 0}, "structure": {"cell": {"a": 8.635, "b": 9.153, "c": 14.969}, "sites": [["Zn", "4c", 0, 0.2007, 0.25], ["C", "8e", 0.1703, 0, 0], ["C", "8f", 0, 0.2823, 0.6314], ["C", "16h", 0.082, 0.099, 0.5477], ["N", "16h", 0.1257, 0.2155, 0.6007], ["H", "8e", 0.2955, 0, 0], ["H", "8f", 0, 0.3785, 0.6728], ["H", "16h", 0.2365, 0.2404, 0.619], ["Cl", "8f", 0, 0.3358, 0.1211], ["Cl", "8g", 0.2153, 0.0628, 0.25]], "relaxed_in": "r²SCAN+rVV10", "starting_structure": "a measured one from the Crystallography Open Database"}, "ground_state": {"method": "r²SCAN+rVV10", "program": "dft", "energy_above_hull_meV_per_atom": 122, "magnetic_order": "none"}, "notes_on_the_results": {"notes": ["Without the coupling, neither edge is a threefold level that lies clear of the other bands, so no split-off energy is given."]}, "run_times": {"this_property": ["r²SCAN single point (50 atoms, 16 k-points): 20 s on 4 vCPUs (Intel Xeon).", "r²SCAN single point (50 atoms, 72 k-points): 12 s on 16 vCPUs (AMD EPYC).", "r²SCAN single point with band energies, 3 runs (50 atoms, 16 k-points): from 5 s (bands at 7 k-points) to 16 s (bands at 42 k-points) on 16 vCPUs, summing to 36 s.", "r²SCAN+SOC single point with band energies (50 atoms, 16 k-points, with a search for the band edges over many further k-points): 26 s on 16 vCPUs (Intel Xeon).", "Together these used 21 vCPU-minutes."]}}